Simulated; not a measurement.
{"formula": "VAs", "space_group": "Cmcm", "property": "surface energy and work function", "of": {"face": "(1 1 1)", "termination": "half a plane of V, with As at 1.13 Å beneath it as cut"}, "method": {"name": "r²SCAN on a slab", "program": "dft", "known_error": "In our r²SCAN tests on four faces of Fe and Ni, work functions were 0.25 to 1.0 eV too low, and Fe's mean surface energy matched measurement; other magnets' are untested."}, "notes": ["Those differ slightly, which adds to the error of any difference between the runs, and can by itself fail a check.", "The surface stress is rough: in our test on one face of a metal, it went from 0.8 to 1.9 N/m with the mesh and the thickness.", "The moments are sizes, for each element's outermost atoms, however deep those lie. Each is within a sphere whose radius is about 0.4 of its atom's shortest bond, so a change in that bond at the face changes the value by that alone.", "The cut leaves half of one plane on each side, and a face that ends in a whole plane can have very different values.", "The cut breaks 20.7 V–As (2.53 to 2.56 Å) and 4.1 V–V (3.09 Å) bonds per nm², for the two new faces together.", "The slab is bare and stoichiometric. A learned potential (PET-OMat) chose its cut and starting positions, from which r²SCAN relaxed it, with its middle held. A reconstruction may have been missed, and no other thickness was tried.", "The remaining notes are on the crystal's structure and ground state.", "A non-collinear magnetic order, of which none was calculated, may be lower.", "r²SCAN can give a metal moments that are too large, or that the real one lacks, and can choose the wrong order.", "r²SCAN's large moments on V made several metals' volumes over 5% too large in our tests."], "caution": "Some of these results are doubtful; see the notes after them.", "structure": {"cell": {"a": 3.453, "b": 6.127, "c": 6.186}, "sites": [["V", "4a", 0, 0, 0], ["As", "4c", 0, 0.3328, 0.25]], "relaxed_in": "r²SCAN", "starting_structure": "a calculated one from the Materials Project", "slab": {"atoms": 80, "thickness_A": 13.5, "surface_cell": {"a": 7.08, "b": 14.07, "gamma": 76.2}}}, "values": {"surface_energy_J_per_m2": 1.36, "work_function_eV": 4.79, "tensile_surface_stress_averaged_over_directions_N_per_m": -0.1, "outer_atoms_move_out_from_slab_middle_A": {"V": -1.81}, "moment_within_spheres_of_topmost_atoms_μB": {"V": 0.43}, "their_moment_within_spheres_in_the_crystal_μB": {"V": 1.56}}, "ground_state": {"method": "r²SCAN", "program": "dft", "energy_above_hull_meV_per_atom": 0, "magnetic_order": "antiferromagnetic"}, "notes_on_the_results": {"notes": ["Relaxing forms new V–V bonds of 2.43 Å in place of severed ones.", "It moves V atoms by up to 1.8 Å, so the values are of a face that has rearranged, and may no longer end as it was cut.", "The slab was started in the crystal's magnetic order, and no other was tried, but the spins of some V atoms near a face turned over.", "The remaining notes are on the crystal's structure and ground state.", "The crystal's relaxation moved far from the starting structure.", "The crystal's relaxation began in space group Pnma with 8 atoms in the primitive cell, and ended within 0.03 Å of the higher symmetry of space group Cmcm."]}, "run_times": {"this_property": ["The learned potential PET-OMat, first guess at the structure, which DFT may not use (8 atoms): 11 s on 4 vCPUs (AMD EPYC).", "The learned potential PET-OMat, screening and relaxations of candidate slabs, 3 runs (at most 96 atoms): from 39 s (1 face) to 4.3 min (13 faces) on 16 vCPUs (AMD EPYC), summing to 6.0 min.", "r²SCAN relaxation in a fixed cell (80 atoms, 18 k-points, spin-polarised, cell with vacuum, 8 steps): 2.7 h on 32 vCPUs (AMD EPYC).", "r²SCAN single point (80 atoms, 32 k-points, spin-polarised, cell with vacuum): 5.8 min on 32 vCPUs (AMD EPYC).", "r²SCAN single point, 5 runs (spin-polarised): from 34 s (8 atoms, 1,584 k-points) to 2.6 min (16 atoms, 768 k-points) on 16 vCPUs (AMD EPYC), summing to 7.4 min.", "r²SCAN relaxation in a fixed cell, 2 runs (spin-polarised, cell with vacuum): 40 s (16 atoms, 66 k-points, 4 steps) and 2.5 min (32 atoms, 36 k-points, 5 steps) on 16 vCPUs (AMD EPYC).", "Together these used 95 vCPU-hours.", "These runs were for 3 cuts of its faces together."]}}